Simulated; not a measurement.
{"formula": "AmBrF", "space_group": "P4/nmm", "property": "relaxed structure and formation energy", "method": {"name": "r²SCAN", "program": "dft", "known_error": "On compounds of Pa to Cm in our tests, with or without rVV10, it missed over 50 measured formation enthalpies by 0.07 to 0.08 eV per atom and 147 volumes by 2.2% on average."}, "notes": ["DFT took every step of the relaxation. No distortion of lower symmetry was looked for, except any that an order of spins or orbitals brings, so the crystal may be unstable against one.", "The values with spin–orbit coupling rest on a further run, with no atom moved and the spins started along c. All the others leave it out. With Pa to Cm we haven't tested the coupling's effect on the formation energy against measurement, and it can differ much between functionals and between programs.", "The hull is built from a list of measured and predicted phases of these elements, in the same method. Most of those were relaxed by a learned potential and then loosely by DFT, which in a few left the potential's cell as it was.", "In our tests the cohesive energies of Th to Cm missed by up to 1 eV per atom.", "The density takes Am's mass number as 243.", "Our list of phases has no other structure of this formula, so none was compared.", "Nearly all the compounds of Am from which the hull is built are copies of like elements' compounds, so a missing competing phase is likelier than usual.", "In our tests against measurement, r²SCAN bound trivalent americium too weakly, by about 0.8 eV for each Am atom, and tetravalent by 0.4. So it can make americium divalent where it really isn't.", "Americium has no stable isotope, so this crystal is radioactive.", "Its gap is called direct or indirect in the zone of the magnetic cell, which is twice as large as the crystal's primitive cell and folds its bands. r²SCAN puts the filled 5f levels of americium too high and the empty ones too low, so the real gap may be much wider than r²SCAN's, as it was by 1.5 to 2 eV in our tests of three dioxides.", "With spin–orbit coupling a gap in r²SCAN is usually too narrow, so it needn't be nearer the real one than the gap without.", "r²SCAN can choose the wrong magnetic order, or give one to a crystal that really has none."], "structure": {"origin_choice": 2, "cell": {"a": 4.208, "c": 7.337}, "sites": [["Am", "2c", 0.25, 0.25, 0.1964], ["Br", "2c", 0.25, 0.25, 0.6476], ["F", "2a", 0.75, 0.25, 0]], "relaxed_in": "r²SCAN", "before_relaxation": {"source": "a guess, made by putting other elements into another crystal's structure, with its cell estimated from like compounds, by learned potentials and a fit to DFT's volumes", "space_group": "P4/nmm", "origin_choice": 2, "cell": {"a": 4.178, "c": 7.322}, "sites": [["Am", "2c", 0.25, 0.25, 0.1893], ["Br", "2c", 0.25, 0.25, 0.6496], ["F", "2a", 0.75, 0.25, 0]]}}, "values": {"formation_energy_eV_per_atom": -3.021, "energy_above_hull_meV_per_atom": 0, "cohesive_energy_eV_per_atom": 4.52, "band_gap_eV": 1.33, "gap_is_direct": false, "least_direct_gap_eV": 1.38, "density_g_per_cm3": 8.74, "volume_Å3_per_atom": 21.66, "magnetic_order": "antiferromagnetic", "kind_of_order_is_decided_in_this_method": true, "net_moment_μB_per_formula_unit": 0.0, "formation_energy_with_spin_orbit_eV_per_atom": -2.941, "band_gap_with_spin_orbit_eV": 0.71, "dimensions_of_bonding": 3, "is_polar": false, "nearest_neighbours_Å": {"Am–F": 2.55, "Am–Br": 3.19}, "neighbours": {"Am": "4 F at 2.55 Å and 5 Br (4 at 3.19 and 1 at 3.31 Å)", "Br": "5 Am (4 at 3.19 and 1 at 3.31 Å)", "F": "4 Am at 2.55 Å"}, "lowest_mixture_of_other_formulas": [{"formula": "Am7Br2F12", "space_group": "P-6", "share_of_atoms": 0.583, "formation_energy_eV_per_atom": -3.576, "structure_is_by_analogy": true}, {"formula": "AmBr2", "space_group": "Pnma", "share_of_atoms": 0.417, "formation_energy_eV_per_atom": -2.094, "structure_is_by_analogy": true}], "energy_above_that_mixture_meV_per_atom": -62}, "notes_on_the_results": {"notes": ["Through its 5 Br and 4 F, Am shares faces with 4 Am, edges with 8 Am, and corners with 4 Am.", "The formation energy is relative to distorted double hcp Am (antiferromagnetic in r²SCAN, unlike the real metal), solid Br₂ and F₂ molecules.", "The relaxed crystal is itself among the listed phases, one built by analogy with a form of SrBrF."]}, "run_times": {"relaxation_and_ground_state": ["r²SCAN single point, 16 runs (spin-polarised): from 17 s (6 atoms, 64 k-points) to 1.7 min (12 atoms, 150 k-points) on 4 vCPUs (Intel Xeon), summing to 9.2 min.", "r²SCAN relaxation (6 atoms, 150 k-points, spin-polarised, 6 steps): 92 s on 4 vCPUs (Intel Xeon).", "r²SCAN single point with band energies, 2 runs (12 atoms, 150 k-points, spin-polarised): 31 s (bands at 10 k-points) and 33 s (bands at 71 k-points) on 16 vCPUs (Intel Xeon).", "r²SCAN single point with band energies (12 atoms, 36 k-points, bands at 12 k-points, spin-polarised): 57 s on 4 vCPUs (Intel Xeon).", "r²SCAN+SOC single point with band energies, 2 runs (12 atoms, 36 k-points): 2.7 min (bands at 12 k-points) and 5.8 min (with a search for the band edges over many further k-points) on 16 vCPUs (Intel Xeon).", "Together these used 3.3 vCPU-hours."]}}